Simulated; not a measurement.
{"formula": "SrAuZnGe2", "space_group": "I-4m2", "property": "orbital make-up of the electronic states", "method": {"name": "r²SCAN, with Löwdin's projections of the states", "program": "our DFT code", "known_error": "In our tests on 61 crystals, our DFT code and VASP agreed within 0.05 eV on a centre and 1 point on a share nine times in ten, but another choice of orbitals often changes a share by 10 to 60% of itself, and typically moves a centre by 0.1 eV, or by 0.3 for an early metal's d and 0.7 for a metal's p."}, "notes": ["Our DFT code projects the states on free atoms' orbitals, made orthogonal by Löwdin's method, and our own script averages over energy, so counts and shares are approximate.", "A shell's centre is the mean energy of the middle 80% of its filled states, over all its element's atoms, and its marks are the means around their 10% and 90% points. Its count includes its share of the bonds, so a formally empty shell has one too.", "In our tests against measurement (in arXiv:1505.05245 and arXiv:2007.11150), r²SCAN put the d states of Zn and Cd 1.6 to 3.2 eV too high.", "Energies are from the Fermi level, and states are counted down to −12 eV, or −17 for Zn 3d, Ge 4s and Ge 4p. A shell may have gaps between its marks, so its centre is a mean and needn't be a level. Weight in a distant band can pull a mark far out, and the centre too.", "Densities of states are of both spins, and are converged to about 5%, except beside narrow peaks and in dips. Those at the Fermi level are averaged over about 0.1 eV, so beside a steep edge they take in its tail.", "The rest of the states lies in shells that aren't named, such as most elements' outer s, or in no orbital, as between the atoms. Most metals' empty p shells aren't projected on, so their neighbours' counts and shares take in part of that weight.", "The empty d shell of Sr is projected on for the shares, and not for the counts.", "The d shell of Sr is wide enough to take in part of the neighbours' states, so its weight at the Fermi level can be too high.", "These states are calculated without spin–orbit coupling, which would split Au 5d."], "values": {"filled_shells": {"Au 5d": {"electrons_per_atom": 9.7, "centre_eV": -5.17, "lower_mark_eV": -6.2, "upper_mark_eV": -3.3}, "Zn 3d": {"electrons_per_atom": 10.0, "centre_eV": -7.76, "lower_mark_eV": -8.0, "upper_mark_eV": -7.4}, "Ge 4s": {"electrons_per_atom": 1.6, "centre_eV": -8.9, "lower_mark_eV": -10.9, "upper_mark_eV": -2.9}, "Ge 4p": {"electrons_per_atom": 3.6, "centre_eV": -3.22, "lower_mark_eV": -6.9, "upper_mark_eV": -0.8}}, "states_at_the_fermi_level_per_eV_per_atom": 0.23, "mean_states_per_eV_per_atom_in_ranges_from_the_fermi_level": {"−1.5 to 0 eV": 0.33, "−0.3 to 0 eV": 0.24, "0 to 0.3 eV": 0.22, "0 to 1.5 eV": 0.27}, "shares_at_the_fermi_level_percent": {"Ge 4p": 51, "Sr 4d": 21, "Au 5d": 8, "Ge 4s": 5, "Zn 3d": 1, "the rest": 15}, "states_at_the_fermi_level_per_eV_per_atom_of_its_element": {"Sr 4d": 0.24, "Au 5d": 0.091, "Zn 3d": 0.009, "Ge 4s": 0.029, "Ge 4p": 0.29}}, "structure": {"cell": {"a": 4.386, "c": 10.762}, "sites": [["Sr", "2a", 0, 0, 0], ["Au", "2c", 0, 0.5, 0.25], ["Zn", "2d", 0, 0.5, 0.75], ["Ge", "4e", 0, 0, 0.3833]], "relaxed_in": "r²SCAN", "starting_structure": "a calculated one from the Alexandria database"}, "ground_state": {"method": "r²SCAN", "program": "our DFT code", "energy_above_hull_meV_per_atom": 13, "magnetic_order": "none"}, "notes_on_the_results": {"notes": ["Within 1.5 eV of the Fermi level the density of states, per eV and atom and averaged over about 0.1 eV, is highest (0.50) at the lower end of that range. Within 1.5 eV of the Fermi level it is lowest (0.17) at +0.55 eV."]}, "run_times": {"this_property": ["Our DFT code, r²SCAN single point with density of states, 2 runs (5 atoms, 9×9×9 k-mesh, 16×16×16 k-mesh for the density of states): 58 to 59 s each on 4 vCPUs (AMD EPYC).", "Of these, the runs added for the analysis of the shells (methods run: r²SCAN) used 3.9 vCPU-minutes.", "Of these, the runs added for the analysis of the Fermi level (methods run: r²SCAN) used 3.9 vCPU-minutes.", "A calculation may also rest on runs that weren't added for it."]}}